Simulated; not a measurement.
{"formula": "Y2FeSi2", "space_group": "C2/m", "property": "relaxed structure and formation energy", "method": {"name": "r²SCAN", "program": "dft", "known_error": "On magnetic metals in our tests, it missed measured formation enthalpies by 0.08 eV per atom and volumes by 2% on average. Its competing phases and elements may have used any of our builds. Put on one zero, their energies agreed within 0.13 meV per atom in nine of ten, but about one magnetic run in fifty ended in another state."}, "notes": ["A learned potential took the relaxation's first steps, and DFT finished it. No distortion of lower symmetry was looked for, except any that an order of spins or orbitals brings, so the crystal may be unstable against one.", "The hull is built from a list of measured and predicted phases of these elements, in the same method. Most of those were relaxed by a learned potential and then loosely by DFT, which in a few left the potential's cell as it was.", "In our tests the cohesive energies of 22 transition metals missed by 0.4 eV per atom on average, and a compound carries its elements' errors in proportion.", "The states at the Fermi level are averaged over about 0.1 eV.", "A label such as Y1 counts that element's sites, in the structure's order.", "The formation energy is relative to hcp Y (ferromagnetic in r²SCAN, unlike the real metal; the moments lower that metal by about 40 meV per Y atom), ferromagnetic bcc Fe and diamond Si.", "Our list of phases has no other structure of this formula, so none was compared.", "The relaxed crystal is itself among the listed phases, one from the Materials Project.", "r²SCAN puts the magnetic metals Cr, Fe and Co too low in energy beside many of their compounds, so one that has been made can seem unstable, most of all where that element is among its competing phases. In our tests, the formation energies of CoSb, Co₂P, Zr₂Co, HfCo₂, FeGe, FeSi and Cr₃Si lay about 0.1 to 0.2 eV per atom above measured ones, but those of Pt's alloys with Cr or Fe (CrPt₃, FePt, FePt₃ and Fe₃Pt) lay about as far below.", "r²SCAN can give a metal moments that are too large, or that the real one lacks, and can choose the wrong order."], "caution": "Some of these results are doubtful; see the notes after them.", "values": {"formation_energy_eV_per_atom": -0.697, "energy_above_hull_meV_per_atom": 23, "cohesive_energy_eV_per_atom": 5.15, "band_gap_eV": 0.0, "states_at_fermi_level_per_eV_per_atom": 0.41, "unenhanced_sommerfeld_coefficient_mJ_per_K2_per_mol_of_atoms": 0.98, "density_g_per_cm3": 4.95, "volume_Å3_per_atom": 19.46, "magnetic_order": "antiferromagnetic", "kind_of_order_is_decided_in_this_method": true, "net_moment_μB_per_formula_unit": 0.0, "dimensions_of_bonding": 3, "is_polar": false, "nearest_neighbours_Å": {"Fe–Si": 2.38, "Si–Si": 2.49, "Y–Si": 2.9}, "neighbours": {"Y1": "7 Si at 2.92 to 3.30 Å, 4 Fe (2 at 3.03, 1 at 3.04 and 1 at 3.13 Å) and 4 Y (1 at 3.49, 1 at 3.60 and 2 at 3.63 Å)", "Y2": "6 Si at 2.90 to 3.17 Å, 2 Fe at 3.22 Å and 6 Y at 3.51 to 3.66 Å", "Fe": "4 Si (2 at 2.38, 1 at 2.46 and 1 at 2.52 Å), 6 Y at 3.03 to 3.22 Å and 2 Fe at 3.22 Å", "Si1": "3 Fe (2 at 2.38 and 1 at 2.46 Å), 1 Si at 2.79 Å and 6 Y at 2.90 to 3.30 Å", "Si2": "1 Si at 2.49 Å, 1 Fe at 2.52 Å (Si–Si–Fe 119°) and 7 Y at 2.92 to 3.17 Å"}, "lowest_mixture_of_other_formulas": [{"formula": "YSi", "space_group": "Cmcm", "share_of_atoms": 0.8, "formation_energy_eV_per_atom": -0.9, "structure_is_from": "the Materials Project"}, {"formula": "Fe", "share_of_atoms": 0.2}], "energy_above_that_mixture_meV_per_atom": 23}, "structure": {"cell": {"a": 10.553, "b": 4.173, "c": 10.062, "beta": 118.56}, "sites": [["Y", "4i", 0.0016, 0, 0.3275], ["Y", "4i", 0.1886, 0, 0.1076], ["Fe", "4i", 0.2742, 0, 0.6321], ["Si", "4i", 0.3498, 0, 0.4358], ["Si", "4i", 0.4944, 0, 0.1207]], "relaxed_in": "r²SCAN", "before_relaxation": {"source": "a calculated one from the Materials Project", "space_group": "C2/m", "cell": {"a": 10.492, "b": 4.159, "c": 10.159, "beta": 118.72}, "sites": [["Y", "4i", 0.0045, 0, 0.3276], ["Y", "4i", 0.1901, 0, 0.1066], ["Fe", "4i", 0.2778, 0, 0.637], ["Si", "4i", 0.3557, 0, 0.4386], ["Si", "4i", 0.4947, 0, 0.1206]]}}, "notes_on_the_results": {"notes": ["In its magnetic order, a distortion shifts atoms by up to 0.03 Å, which is averaged out in the structure that is given."]}, "run_times": {"relaxation_and_ground_state": ["r²SCAN single point, 2 runs (10 atoms): 16 s (288 k-points, light settings) and 18 s (72 k-points, spin-polarised) on 4 vCPUs (AMD EPYC).", "r²SCAN single point, 19 runs (spin-polarised): from 10 s (10 atoms, 320 k-points, light settings) to 57 s (20 atoms, 270 k-points) on 16 vCPUs (AMD EPYC), summing to 8.0 min.", "r²SCAN relaxation, 2 runs (spin-polarised): 26 s (10 atoms, 225 k-points, 7 steps) and 44 s (20 atoms, 112 k-points, 5 steps) on 16 vCPUs (AMD EPYC).", "r²SCAN single point with band energies (20 atoms, 270 k-points, bands at 292 k-points, spin-polarised): 70 s on 16 vCPUs (AMD EPYC).", "Together these used 2.8 vCPU-hours."]}}